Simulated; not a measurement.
{"step": "cyclo[CH(O)CHCH2CH2CHCH]* → cyclo[CH(O)CHCH2CHCHCH]* + H*", "face": "Ir(211)", "about": "Part of a network of reactions for the thermal atomic layer deposition of Ir on itself. The slab was cut from the crystal at rev-vdW-DF2's lattice (a = 3.859 Å), and is 8.5 Å thick, with its lowest 50% of atoms held. It has (111) terraces three atoms wide, between (100) steps. In rev-vdW-DF2's tests of this slab with Cl, CO and an adatom, a finer k-mesh than the energies' moved an energy of adsorption by up to 0.008 eV (0.4%), a wider cell (where the site was the same) by 0.009 eV (0.5%), and more held layers by 0.02 eV (1.2%), where the percentages are of those energies' mean size.", "method": "Plane-wave PAW DFT in our DFT code. rev-vdW-DF2 made the structures and vibrations, from starts that learned potentials proposed, and r²SCAN+rVV10, optB88-vdW and RPBE are single points on those structures. optB88-vdW is close kin to rev-vdW-DF2, so their agreement shows little, and RPBE has no dispersion, so it binds large fragments too weakly. A star marks what is adsorbed. Each fragment is alone in its cell on a clean face, where a film that grows is crowded and rough. Energies are electronic, with no zero-point energy unless they say so. The slab is Ir72, with its lowest 36 atoms held, in a cell of 1.09 nm² by 25 Å, with a dipole correction. Its k-mesh is 2×2 shifted for structures and 3×3 shifted for energies, which are extrapolated from a Gaussian smearing of 0.2 eV. Each energy had a search for lower electronic states. rev-vdW-DF2's also tested for a magnet, and the other methods have spin only where it found one. Wavenumbers are with the slab held still, so by the reduced mass the stretch of a bond to one of its atoms is too low, by up to about half where that atom is much the lighter. Reactants and products are each at their lowest found, and apart, from runs that aren't among those timed here. Atoms count as bonded within 1.22 times the sum of their covalent radii plus 0.1 Å, and hollows of different stacking aren't told apart.", "search": "The learned potential PET-MAD began 18 scans and 40 guesses with the bonds half made, and refined the lowest, which it also tried at 24 other places. Another learned potential climbed from 32 copies of the lowest tops. DFT tried 4 of the lowest paths, and a lower one may exist. Moves between sites and conformers are taken to be faster than the step. One calculator jumped between all these structures, which is the likely cause of any warning on its trajectory's energy.", "known_errors": ["Against 15 barriers of small molecules on Ru, Rh, Ir and NiAl, derived from measurements (three are those of functionals that match molecular beams, one of them RPBE), the mean absolute error was 0.41 eV (46% of the mean size) in rev-vdW-DF2, 0.50 (55%) in r²SCAN+rVV10, 0.35 (39%) in optB88-vdW and 0.16 (18%) in RPBE. On average rev-vdW-DF2 put the 7 from the gas 0.56 eV (77%) too low, the 5 splittings on the surface 0.29 eV (31%) too low and the 3 recombinations 0.28 eV (22%) too high. In rev-vdW-DF2, 29 differences between them of over 0.2 eV (0.87 on average) were 58% off, and 86% had the right sign. So rev-vdW-DF2 missed our pass mark (0.2 eV and 25%, with differences under 50% off and 85% right in sign). RPBE met it. Trends between faces are barely tested. No measured case had a halogen, a precursor or a large ligand, or was on Mo or a silicide.", "A random 162 steps were searched again on PET-MAD alone, about three times as hard and from another seed. In rev-vdW-DF2 its top was over 0.1 eV lower (about 14% of a typical barrier) in 24, and that much higher in 11. Only 10 of the lower ones were converged saddles that lead to the products, and those were at most 0.5 eV lower.", "As a test of the program alone, VASP made r²SCAN+rVV10 single points on the same structures for 1099 steps of smaller fragments without spin. Its barriers differed from our DFT code's by a mean 0.004 eV (0.6% of their mean size), and by at most 0.03."], "outcome": "The top is a saddle that was converged on DFT's forces, with a negative curvature along its mode. DFT relaxations from its two sides gave the structures before and after it. Those could stop at 0.05 eV/Å, so either may be a shelf and no true minimum.", "top_above_the_reactants_eV": {"rev-vdW-DF2": 0.24, "r²SCAN+rVV10": 0.16, "optB88-vdW": 0.36, "RPBE": 0.5, "range": "0.34 eV, 108% of their mean size (0.20 eV without RPBE)"}, "reaction_energy_eV": {"rev-vdW-DF2": -0.76, "r²SCAN+rVV10": -0.89, "optB88-vdW": -0.65, "RPBE": -0.42, "range": "0.47 eV, 69% of their mean size (0.24 eV without RPBE)", "signs": "agree"}, "rates": {"about": "By transition-state theory, at kT/h over the highest in free energy of the top and the two sides, with no tunnelling, diffusion or count of equivalent paths. Where two fragments meet, a constant is per site, and is to be multiplied by both coverages. The adsorbate's atoms vibrate harmonically on a rigid slab, with imaginary modes and those under 50 cm⁻¹ raised to that, which understates the entropy of what is loosely bound.", "°C": [200, 300, 400], "forward": {"rev-vdW-DF2_zero_point_change_to_the_top_eV": -0.15, "rev-vdW-DF2_prefactor_over_the_top_at_300_°C_per_s": "4.5e+12", "log10_rate_constant_per_s": {"rev-vdW-DF2": [11.6, 11.8, 12.0], "r²SCAN+rVV10": [12.5, 12.5, 12.6], "optB88-vdW": [10.4, 10.8, 11.1], "RPBE": [8.8, 9.5, 10.0], "range": [3.7, 3.0, 2.6], "range_without_RPBE": [2.1, 1.7, 1.5]}}, "backward": {"rev-vdW-DF2_zero_point_change_to_the_top_eV": 0.01, "rev-vdW-DF2_prefactor_over_the_top_at_300_°C_per_s": "1.3e+13", "log10_rate_constant_per_s": {"rev-vdW-DF2": [2.3, 4.2, 5.6], "r²SCAN+rVV10": [1.7, 3.7, 5.2], "optB88-vdW": [2.2, 4.2, 5.5], "RPBE": [3.1, 4.9, 6.1], "range": [1.4, 1.2, 0.9], "range_without_RPBE": [0.6, 0.5, 0.4]}}}, "in_rev-vdW-DF2": {"apart": {"cyclo[CH(O)CHCH2CH2CHCH]*": "O to 1 Ir; C to 1 Ir (×3)", "H*": "H to 2 Ir", "cyclo[CH(O)CHCH2CHCHCH]*": "O to 1 Ir; C to 1 Ir (×4)"}, "along_the_path": {"before": {"eV_against_the_top_on_the_structures_mesh": -0.06, "parting_C8–H9_Å": 1.19, "bonded": "O to 1 Ir; C to 1 Ir (×3); H to 1 Ir"}, "top": {"eV_against_the_top_on_the_structures_mesh": 0.0, "parting_C8–H9_Å": 1.4, "bonded": "O to 1 Ir; C to 1 Ir (×4); H to 1 Ir"}, "after": {"eV_against_the_top_on_the_structures_mesh": -0.88, "parting_C8–H9_Å": 2.53, "bonded": "O to 1 Ir; C to 1 Ir (×4); H to 2 Ir"}}, "at_the_top": {"bonds_to_the_slab_Å": {"O1–Ir(s)": [2.0], "C4–Ir(s)": [2.12], "C6–Ir(s)": [2.24], "C8–Ir(s)": [2.29], "H9–Ir(s)": [1.68], "C14–Ir(s)": [2.14]}, "own_bonds_Å": {"O1–C2": 1.41, "C2–C4": 1.53, "C4–C6": 1.44, "C6–C8": 1.49, "C8–H9": 1.4, "C8–C11": 1.53, "C2–C14": 1.54, "C11–C14": 1.53}, "bader_charge_e": -0.5, "bader_charges_e": {"O1": -0.92, "C2": 0.54, "C4": -0.11, "C6": -0.09, "C8": -0.08, "C11": 0.05, "C14": -0.11}, "work_function_eV": {"clean": 5.53, "with_it": 4.57}, "d_band_centre_of_the_bonded_atoms_when_clean_eV": -2.09, "largest_move_of_a_slab_atom_Å": 0.1, "wavenumbers_cm-1": "633i 89 131 151 281 331 368 412 463 467 480 512 550 609 661 786 792 826 850 899 925 954 1005 1021 1046 1056 1110 1151 1162 1202 1244 1251 1279 1292 1318 1370 1406 1948 2800 2855 2912 2939 2947 2999 3059", "structure_Å": "O1 0.00 0.00 1.27; C2 -0.50 1.11 1.99; H3 -0.66 0.72 3.03; C4 0.53 2.23 2.05; H5 1.49 1.95 2.52; C6 0.14 3.61 2.10; H7 0.87 4.34 2.46; C8 -1.29 3.99 2.24; H9 -1.79 5.15 1.62; H10 -1.40 4.65 3.13; C11 -2.27 2.82 2.32; H12 -2.32 2.49 3.38; H13 -3.29 3.15 2.05; C14 -1.84 1.64 1.46; H15 -2.59 0.83 1.52; Ir(s) 0.44 0.37 -0.65; Ir(s) 0.81 2.94 0.06; Ir(s) -1.38 4.69 0.06; Ir(s) -1.69 2.09 -0.63"}}, "run_times": ["a search for a fragment's poses with the learned potential PET-MAD (87 atoms): 590 s on 16 vCPUs (AMD EPYC).", "a search for a step's saddles with the learned potential PET-MAD (87 atoms): 1,054 s on 16 vCPUs (AMD EPYC).", "rev-vdW-DF2 search for a saddle and its ends in our DFT code, with the learned potential PET-MAD choosing the steps, 2 runs (87 atoms): 421 to 1,734 s each on 16 vCPUs (AMD EPYC, Intel Xeon).", "rev-vdW-DF2 relaxation of a slab in our DFT code (72 atoms): 37 s on 16 vCPUs (AMD EPYC).", "rev-vdW-DF2 single point on a slab in our DFT code, with a search for lower electronic states, 3 runs (72 to 87 atoms): 23 to 1,453 s each on 16 vCPUs (AMD EPYC, Intel Xeon).", "r²SCAN+rVV10 single point on a slab in our DFT code, with a search for lower electronic states, 2 runs (72 to 87 atoms): 120 to 770 s each on 16 vCPUs (AMD EPYC, Intel Xeon).", "optB88-vdW single point on a slab in our DFT code, with a search for lower electronic states, 2 runs (72 to 87 atoms): 48 to 81 s each on 16 vCPUs (AMD EPYC).", "RPBE single point on a slab in our DFT code, with a search for lower electronic states, 2 runs (72 to 87 atoms): 37 to 52 s each on 16 vCPUs (AMD EPYC).", "searches for saddles and their ends with a learned potential, and not DFT (87 atoms): 25 s on one shared H100.", "rev-vdW-DF2 force constants of an adsorbate by finite differences in our DFT code, 3 runs (87 atoms): 533 to 1,193 s each on 16 vCPUs (AMD EPYC, Intel Xeon)."]}